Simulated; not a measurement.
{"formula": "RbTlO2", "space_group": "R-3m", "property": "electric field gradients and quadrupole couplings", "method": {"name": "r²SCAN", "program": "dft", "known_error": "In our tests on 74 crystals, 83 quadrupole couplings of various elements lay typically 10% from the measured ones, and within 25% four times in five, though small ones can be far off."}, "notes": ["The gradients are for atoms at rest. Vzz is the tensor's principal value of largest size. A coupling is the size of eQVzz/h, for the isotope's tabulated quadrupole moment Q (Stone, IAEA, INDC(NDS)-0833, 2021).", "Spin–orbit coupling is left out, which can move the gradients at and beside Tl. In our tests it moved some heavy elements' by next to nothing, and Bi's in Bi₂Se₃ by over half.", "We haven't compared a gradient at Tl with measurement, so the known error doesn't cover it.", "The remaining notes are on the crystal's structure and ground state.", "The gap in r²SCAN is typically 20 to 30% too narrow, by our tests."], "structure": {"cell": {"a": 3.484, "c": 19.192}, "sites": [["Rb", "3a", 0, 0, 0], ["Tl", "3b", 0, 0, 0.5], ["O", "6c", 0, 0, 0.2281]], "relaxed_in": "r²SCAN", "starting_structure": "a calculated one from the Materials Project"}, "values": {"sites": {"Rb": {"Vzz_1e21_V_per_m2": -11.5, "asymmetry": 0.0, "Vzz_axis": "along c", "isotope": "87Rb", "quadrupole_coupling_size_MHz": 37.1, "highest_NQR_line_MHz": 18.5}, "Tl": {"Vzz_1e21_V_per_m2": 12.5, "asymmetry": 0.0}, "O": {"Vzz_1e21_V_per_m2": -3.8, "asymmetry": 0.0, "isotope": "17O", "quadrupole_coupling_size_MHz": 2.35, "highest_NQR_line_MHz": 0.706}}}, "ground_state": {"method": "r²SCAN", "program": "dft", "energy_above_hull_meV_per_atom": 0, "magnetic_order": "none"}, "run_times": {"this_property": ["r²SCAN single point with electric field gradients (4 atoms, 578 k-points): 5 s on 4 vCPUs (AMD EPYC)."]}}